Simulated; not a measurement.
{"formula": "YMg11Rh", "space_group": "C2/m", "property": "Bader charges", "method": {"name": "r²SCAN, with Bader's analysis of the density", "program": "our DFT code", "known_error": "In our tests on over 100 crystals, our DFT code's and VASP's mean charges of an element differed by 0.01 e in the median, and by about 0.3 e at most, in perchlorates, where our DFT code's match a calculation with all the electrons."}, "notes": ["Sites are numbered by element in the order of the structure's list, and are given only where an element's atoms differ by 0.05 e or more.", "A Bader charge is not an oxidation state: in a salt it's usually smaller, and in an alloy it also counts how the atoms share the space.", "Our own script averages the atoms' charges, and gives any maximum of the density on a bond between two like atoms of a non-metal or metalloid to those atoms.", "Electrons between the atoms, as in an electride, count as an atom's unless the density has a maximum there."], "values": {"mean_charges_e": {"Y": 1.38, "Mg": 0.86, "Rh": -6.9}, "charges_of_unlike_sites_e": {"Mg1": 1.19, "Mg2": 0.5, "Mg3": 0.96, "Mg4": 0.87}, "mean_basin_volumes_Å3": {"Y": 22.0, "Mg": 13.6, "Rh": 75.8}, "electrons_outside_the_atoms_per_formula_unit": 3.98}, "structure": {"cell": {"a": 5.69, "b": 14.172, "c": 7.606, "beta": 111.55}, "sites": [["Y", "2a", 0, 0, 0], ["Mg", "2c", 0, 0, 0.5], ["Mg", "4e", 0.25, 0.25, 0], ["Mg", "8j", 0.0944, 0.3983, 0.2197], ["Mg", "8j", 0.1986, 0.1657, 0.3605], ["Rh", "2d", 0, 0.5, 0.5]], "relaxed_in": "r²SCAN", "starting_structure": "a calculated one from the Alexandria database"}, "ground_state": {"method": "r²SCAN", "program": "our DFT code", "energy_above_hull_meV_per_atom": 36, "magnetic_order": "none"}, "notes_on_the_results": {"notes": ["The density has maxima away from the nuclei, whose 3.98 electrons per formula unit belong to no atom.", "The basins leave out 13% of the cell, where the density is under 0.001 electrons per bohr³ or belongs to no atom."]}, "run_times": {"this_property": ["Our DFT code, r²SCAN single point with Bader charges (13 atoms, 375 k-points): 31 s on 16 vCPUs (AMD EPYC)."]}}